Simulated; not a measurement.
{"formula": "RbHgF5", "space_group": "C2/m", "property": "phonon spectrum", "method": {"name": "harmonic phonons by finite displacements in r²SCAN", "program": "The DFT code for the forces and phonopy 4.13 for the interpolation, with our own scripts for the force constants and sums", "known_error": "In our tests on crystals that r²SCAN makes metals without moments, the entropy at 298 K was typically 2% from the measured one and at worst 13% too low (13 crystals), the highest optical frequency at Γ, without any longitudinal shift, typically 4% and at worst 14% (14), and the zone's boundary wasn't tested."}, "notes": ["The force constants are from frozen waves at 6 distinct wavevectors, on a superlattice that is at least 13 Å across. The softest waves were calculated again with more k-points.", "The electrons are smeared by 0.15 eV, which weakens any anomaly that comes from the Fermi surface.", "The sums over the modes are given whether or not the crystal survives to each temperature, and leave out anharmonicity, thermal expansion and the electrons' part.", "The k-points can move a metal's low modes far: in our tests a denser mesh raised one by half in one metal, and made a large imaginary one real in another.", "An instability that the Fermi surface causes between the calculated wavevectors could be missed, as could a weak one to a uniform strain.", "The Debye temperature is that of a Debye spectrum with the same mean frequency, and can lie far from the usual one, which rests on the sound waves.", "The dispersion's lines are in the reciprocal axes of the conventional cell, and run from Γ up to the wave that doubles the primitive cell. A point with * is interpolated, which is least sure for the lowest branches, and can make a real mode imaginary.", "Wavevectors q are in the reciprocal axes of the conventional cell.", "The values leave out spin–orbit coupling.", "The remaining notes are on the crystal's structure and ground state.", "The ground state's two gaps alone don't show whether spin–orbit coupling has inverted the bands."], "caution": "Some of these results are doubtful; see the notes after them.", "values": {"has_imaginary_modes": false, "highest_frequency_cm-1": 629, "optical_frequencies_at_gamma_cm-1": [58, 60, 62, 65, 65, 66, 71, 74, 79, 84, 86, 88, 90, 93, 99, 163, 173, 177, 186, 192, 198, 203, 206, 220, 224, 228, 229, 231, 232, 297, 302, 383, 403, 449, 510, 602, 604, 607, 607], "frequencies_at_zone_boundary_cm-1": {"q = (1, 0, 0)": [29, 39, 41, 41, 45, 56, 59, 59, 65, 71, 78, 79, 86, 86, 88, 88, 99, 99, 157, 178, 178, 183, 184, 200, 200, 203, 216, 224, 228, 230, 233, 249, 299, 306, 376, 422, 449, 459, 600, 604, 608, 613], "q = (1, 0, 1/2)": [31, 38, 43, 45, 50, 51, 55, 60, 62, 64, 64, 78, 83, 88, 90, 97, 100, 103, 155, 178, 179, 184, 190, 202, 204, 206, 214, 222, 224, 234, 236, 244, 299, 303, 386, 397, 443, 454, 596, 597, 613, 629], "q = (0, 0, 1/2)": [32, 36, 40, 47, 48, 50, 50, 60, 63, 63, 64, 83, 84, 85, 88, 97, 103, 104, 170, 171, 177, 186, 192, 202, 207, 212, 213, 221, 227, 230, 233, 237, 301, 302, 389, 391, 448, 452, 595, 599, 613, 629], "q = (1/2, 1/2, 0)": [33, 35, 38, 42, 47, 50, 59, 63, 69, 70, 74, 74, 83, 88, 91, 94, 96, 99, 164, 173, 181, 185, 188, 199, 208, 208, 214, 222, 229, 230, 231, 236, 293, 297, 392, 394, 451, 454, 607, 607, 608, 612], "q = (1/2, 1/2, 1/2)": [35, 37, 38, 45, 48, 50, 62, 63, 67, 70, 71, 72, 82, 88, 93, 94, 96, 98, 165, 173, 181, 181, 191, 199, 206, 208, 214, 223, 230, 230, 232, 234, 293, 297, 392, 396, 451, 454, 603, 604, 612, 614]}, "dispersion_cm-1": {"(ζ, 0, 0)": {"ζ = 0": [0, 0, 0, 58, 60, 62, 65, 65, 66, 71, 74, 79, 84, 86, 88, 90, 93, 99, 163, 173, 177, 186, 192, 198, 203, 206, 220, 224, 228, 229, 231, 232, 297, 302, 383, 403, 449, 510, 602, 604, 607, 607], "ζ = 1/2*": [26, 32, 40, 47, 52, 52, 56, 56, 66, 69, 77, 80, 82, 87, 89, 96, 98, 99, 160, 177, 178, 186, 189, 202, 204, 207, 209, 228, 229, 229, 232, 240, 299, 304, 387, 397, 447, 462, 604, 607, 610, 615], "ζ = 1": [29, 39, 41, 41, 45, 56, 59, 59, 65, 71, 78, 79, 86, 86, 88, 88, 99, 99, 157, 178, 178, 183, 184, 200, 200, 203, 216, 224, 228, 230, 233, 249, 299, 306, 376, 422, 449, 459, 600, 604, 608, 613]}, "(0, ζ, 0)": {"ζ = 0": [0, 0, 0, 58, 60, 62, 65, 65, 66, 71, 74, 79, 84, 86, 88, 90, 93, 99, 163, 173, 177, 186, 192, 198, 203, 206, 220, 224, 228, 229, 231, 232, 297, 302, 383, 403, 449, 510, 602, 604, 607, 607], "ζ = 1/2*": [19, 28, 45, 50, 50, 52, 60, 66, 66, 69, 74, 77, 78, 87, 89, 93, 95, 101, 165, 171, 181, 181, 188, 199, 201, 212, 217, 223, 226, 230, 232, 236, 293, 297, 380, 413, 447, 483, 600, 605, 605, 610], "ζ = 1": [29, 39, 41, 41, 45, 56, 59, 59, 65, 71, 78, 79, 86, 86, 88, 88, 99, 99, 157, 178, 178, 183, 184, 200, 200, 203, 216, 224, 228, 230, 233, 249, 299, 306, 376, 422, 449, 459, 600, 604, 608, 613]}, "(0, 0, ζ)": {"ζ = 0": [0, 0, 0, 58, 60, 62, 65, 65, 66, 71, 74, 79, 84, 86, 88, 90, 93, 99, 163, 173, 177, 186, 192, 198, 203, 206, 220, 224, 228, 229, 231, 232, 297, 302, 383, 403, 449, 510, 602, 604, 607, 607], "ζ = 1/4*": [18, 19, 38, 50, 52, 55, 61, 61, 64, 66, 73, 79, 84, 87, 88, 94, 99, 100, 167, 171, 177, 186, 192, 202, 205, 209, 213, 227, 227, 229, 231, 234, 299, 302, 388, 396, 446, 477, 601, 602, 609, 620], "ζ = 1/2": [32, 36, 40, 47, 48, 50, 50, 60, 63, 63, 64, 83, 84, 85, 88, 97, 103, 104, 170, 171, 177, 186, 192, 202, 207, 212, 213, 221, 227, 230, 233, 237, 301, 302, 389, 391, 448, 452, 595, 599, 613, 629]}}, "density_of_states": {"bin_width_cm-1": 40, "percent_of_modes": [6, 23, 14, 1, 12, 20, 1, 5, 0, 4, 1, 4, 0, 0, 1, 8]}, "mean_frequency_cm-1": 209, "mean_frequency_by_element_cm-1": {"Rb": 73, "Hg": 143, "F": 250}, "debye_temperature_of_the_mean_frequency_K": 402, "widest_gap_cm-1": 84, "branch_groups": [{"branches": 18, "range_cm-1": [0, 104], "kinetic_energy_percent": {"F": 44, "Rb": 33, "Hg": 24}}, {"branches": 14, "range_cm-1": [155, 249], "kinetic_energy_percent": {"F": 91}}, {"branches": 2, "range_cm-1": [293, 306], "kinetic_energy_percent": {"F": 99}}, {"branches": 2, "range_cm-1": [376, 422], "kinetic_energy_percent": {"F": 100}}, {"branches": 2, "range_cm-1": [443, 510], "kinetic_energy_percent": {"F": 100}}, {"branches": 4, "range_cm-1": [594, 629], "kinetic_energy_percent": {"F": 84, "Hg": 16}}], "zero_point_energy_meV_per_atom": 38.9, "vibrational_free_energy_meV_per_atom": {"50 K": 38, "100 K": 32, "200 K": 11, "298 K": -21, "600 K": -158, "1000 K": -398}, "vibrational_entropy_J_per_K_mol_atoms": {"50 K": 6.3, "100 K": 14.3, "200 K": 26.4, "298 K": 34.8, "600 K": 51.1, "1000 K": 63.6}, "isochoric_heat_capacity_J_per_K_mol_atoms": {"50 K": 8.7, "100 K": 14.6, "200 K": 20.0, "298 K": 22.2, "600 K": 24.1, "1000 K": 24.6}, "isochoric_specific_heat_at_298_K_J_per_g_K": 0.407, "mean_on_site_force_constant_N_per_m": {"Rb": 30, "Hg": 611, "F": 101}, "rms_displacement_along_one_axis_at_298_K_Å": {"Rb": 0.167, "Hg": 0.14, "F": 0.196}, "rms_displacement_along_one_axis_at_0_K_Å": {"Rb": 0.056, "Hg": 0.039, "F": 0.079}, "rms_displacement_by_axis_at_298_K_Å": {"Rb": {"a": 0.173, "b": 0.165, "c": 0.167}, "Hg": {"a": 0.143, "b": 0.133, "c": 0.139}, "F": {"a": 0.191, "b": 0.204, "c": 0.187}}}, "structure": {"cell": {"a": 10.853, "b": 8.692, "c": 7.658, "beta": 135.24}, "sites": [["Rb", "4i", 0.2035, 0, 0.4053], ["Hg", "4e", 0.25, 0.25, 0], ["F", "4i", 0.159, 0, 0.9986], ["F", "8j", 0.0057, 0.2895, 0.7033], ["F", "8j", 0.2119, 0.308, 0.2024]], "relaxed_in": "r²SCAN", "starting_structure": "a calculated one from the Alexandria database"}, "ground_state": {"method": "r²SCAN", "program": "dft", "energy_above_hull_meV_per_atom": 1, "magnetic_order": "none"}, "notes_on_the_results": {"notes": ["The zone's boundary is listed only where a wave doubles the cell. The softest mode there has 69% of its kinetic energy on Hg and 30% on F, and moves the atoms mostly along b.", "It's calculated as a metal, without LO–TO splitting, so if the real crystal has a gap, the top of each band of modes may be too low.", "The remaining notes are on the crystal's structure and ground state.", "In r²SCAN, a gap as narrow as this crystal's is often half the real one, or less."]}, "run_times": {"this_property": ["r²SCAN single point, 190 runs: from 9 s (14 atoms, 6×6×6 k-mesh) to 3.2 min (28 atoms, 256 k-points) on 16 vCPUs, summing to 3.0 h.", "phonopy, phonon spectrum and thermal properties from given force constants (14 atoms): 2 s on 4 vCPUs (AMD EPYC).", "phonopy, phonon density of states from given force constants (14 atoms): 2 s on 4 vCPUs (AMD EPYC).", "phonopy, phonon dispersion from given force constants (14 atoms): 1 s on 4 vCPUs (AMD EPYC).", "Together these used 48 vCPU-hours."]}}